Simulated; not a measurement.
{"formula": "Cs4KZn3F12", "space_group": "Im-3m", "property": "plasma frequency and Fermi velocity", "method": {"name": "r²SCAN", "program": "The DFT code and BoltzTraP2 26.3.1", "known_error": "In our tests on 28 metals, its plasma frequencies missed the measured ones by 13% in the median and were mostly too high, most of all in the magnets Fe and FeSn, at 1.7 and 2.6 times the measured."}, "notes": ["BoltzTraP2 interpolated the bands from 72 irreducible k-points. The sums over the Fermi surface are at 300 K, without spin–orbit coupling. The plasma frequency is Drude's, unscreened. All electrons are taken to have one mean free path λ, which isn't calculated. Correlations that make electrons heavier are left out.", "These are the figures of the magnetic order that is given, and can change much with that order.", "The remaining notes are on the crystal's structure and ground state.", "Without a U, r²SCAN can turn an insulating oxide or halide with moments into a metal.", "r²SCAN can give a metal moments that are too large, or that the real one lacks, and can choose the wrong order."], "caution": "The crystal's structure or ground state is in some doubt; see the notes after the results.", "structure": {"cell": {"a": 8.727}, "sites": [["Cs", "8c", 0.25, 0.25, 0.25], ["K", "2a", 0, 0, 0], ["Zn", "6b", 0, 0.5, 0.5], ["F", "12d", 0.25, 0, 0.5], ["F", "12e", 0.2875, 0, 0]], "relaxed_in": "r²SCAN", "starting_structure": "a calculated one from the Alexandria database"}, "values": {"plasma_frequency_eV": 0.63, "rms_fermi_velocity_1e5_m_per_s": 1.01, "resistivity_times_mean_free_path_1e-16_ohm_m2": 137, "spin_polarisation_of_current_percent": -100}, "ground_state": {"method": "r²SCAN", "program": "dft", "energy_above_hull_meV_per_atom": 12, "magnetic_order": "ferromagnetic", "kind_of_order_is_decided_in_this_method": false}, "notes_on_the_results": {"notes": ["The mean plasma frequency is 0.00 eV for the majority spin and 0.63 eV for the minority spin, which add in squares. In these sums the two spins have 0.00 and 0.25 states per eV and atom. With one relaxation time, the current's spin polarisation is 100%, in favour of the minority spin.", "The remaining notes are on the crystal's structure and ground state.", "The ground state's Fermi level lies about 0.1 eV below a gap of about 5.9 eV, with 1 hole between them for every 20 atoms. A functional without exact exchange, or a high symmetry, can spread out a carrier that the real crystal traps."]}, "run_times": {"this_property": ["r²SCAN single point with band energies, 5 runs (20 atoms, 7×7×7 k-mesh, spin-polarised): from 8 s (bands at 35 k-points) to 44 s (bands at 320 k-points) on 16 vCPUs, summing to 1.7 min.", "BoltzTraP2, band interpolation and Boltzmann transport, 3 runs (20 atoms, 6 bands): from 3 s (72 irreducible k-points) to 4 s (35 irreducible k-points) on 4 vCPUs (Intel Xeon), summing to 11 s.", "Together these used 28 vCPU-minutes."]}}